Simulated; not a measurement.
{"formula": "Au5Al2", "space_group": "C2/c", "property": "optical response and colour of a metal", "method": {"name": "r²SCAN", "program": "dft", "known_error": "In our tests on 21 metals, its reflectance near 633 nm missed the measured one by 4 percentage points in the median, but by 19 to 28 in copper, TiN and AuAl₂, and in an earlier test by 38 in VN."}, "notes": ["The spectrum is that of independent particles, without local fields or spin–orbit coupling. The free electrons' damping isn't calculated, but taken as 0.1 eV. The transitions between bands are smeared by 0.1 eV, and their lifetimes, which would smooth peaks and dips, are left out.", "A reflectance is a flat surface's at normal incidence, and the colour is that of its mirror reflection in daylight. They and ε are means over polarisations. The film is free-standing and has that mean ε, and the sunlight is AM1.5G. The sphere is far smaller than the wavelength, and a value for a range is a mean over photon energy.", "r²SCAN puts the filled d bands of Au too high, so any transitions from them begin too low, in a true metal by some tenths of an eV.", "The lowest plasmon is taken as the first energy at which ε₁ rises through zero with an ε₂ under 2, or under 5 if that zero is sharp."], "structure": {"cell": {"a": 13.535, "b": 6.403, "c": 6.2, "beta": 116.23}, "sites": [["Au", "4e", 0, 0.0396, 0.25], ["Au", "8f", 0.0862, 0.3421, 0.6387], ["Au", "8f", 0.2343, 0.0179, 0.4707], ["Al", "8f", 0.1249, 0.2621, 0.1046]], "relaxed_in": "r²SCAN", "starting_structure": "a calculated one from the Alexandria database"}, "values": {"unscreened_plasma_energy_of_free_electrons_eV": 6.06, "least_unscreened_plasma_energy_over_polarisations_eV": 5.79, "polarisation_of_plasmon_and_onset": "in the direction in which the crystal conducts best", "lowest_plasmon_eV": null, "interband_onset_eV": null, "reflectance_percent": {"450 nm": 65, "550 nm": 70, "633 nm": 74, "650 nm": 75}, "permittivity_at_633_nm": {"ε1": -17, "ε2": 16}, "interband_ε2": {"0.5 eV": 107, "0.75 eV": 76, "1 eV": 51, "1.25 eV": 38, "1.5 eV": 25, "2 eV": 15, "3 eV": 8.1, "5 eV": 4.6}, "plasmonic_quality_−ε1/ε2_at_633_nm": 1.1, "colour_CIELAB": {"L*": 87, "a*": 1, "b*": 5, "C*": 5}, "sunlight_absorbed_by_an_opaque_piece_percent": 24, "daylight_through_a_10_nm_film_percent": 27, "width_of_hyperbolic_range_eV": 0.0, "absorption_of_a_small_sphere_in_water_um2_per_um3": {"400 to 700 nm": 18, "700 to 1350 nm": 2.6}, "mean_interband_ε2_from_800_to_2500_nm": 56}, "ground_state": {"method": "r²SCAN", "program": "dft", "energy_above_hull_meV_per_atom": 14, "magnetic_order": "none"}, "notes_on_the_results": {"notes": ["The free electrons' plasma energy is 6.06 eV (6.5 nearly perpendicular to the ab plane, 5.9 along b and 5.8 at 10° from a). The plasmon is given for light polarised in the direction in which the crystal conducts best. That polarisation's ε₁ first rises through zero at 6.93 eV, but with an ε₂ of 3.9 that is too damped to count as a plasmon. With such a loss a zero counts only if its width is under a fifth of its energy, and this one's width is more than that energy. That polarisation has no plasmon up to 21 eV.", "For light polarised in the direction in which the crystal conducts best, the ε₂ of the transitions between bands is already over 1 at 0.3 eV, the lowest energy that is looked at, so no onset is given.", "At 633 nm, depending on the polarisation, the reflectance runs from 69 to 77%, a contrast of 8 points.", "The absorption of a small sphere of it in water has no strong, clear peak between 0.5 and 5 eV, but rises to 102 μm² per μm³ by 5 eV. The sphere's plasmon needs ε₁ near −3.5 and a small ε₂.", "From 6.29 eV to 7.36 eV, ε₁ is negative for one polarisation and positive for another. But to count as hyperbolic it has to be larger in size than ε₂ in both, and no such range is 0.05 eV wide. Within that stretch it comes nearest at 6.62 eV, where ε is −0.15 + 4.1i nearly perpendicular to the bc plane and 0.14 + 3.9i along b."]}, "run_times": {"this_property": ["r²SCAN single point with independent-particle optics (14 atoms, 245 k-points, 175 bands, k·p interpolation between the k-points): 66 s on 16 vCPUs (AMD EPYC)."]}}